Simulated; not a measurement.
{"formula": "Sr2BiAlTe5", "space_group": "Cmc2_1", "property": "electronic permittivity and Born charges", "method": {"name": "HSE06 perturbation theory, with the ions held, on the structure from r²SCAN+rVV10", "program": "dft", "known_error": "In our tests of HSE06 on 19 crystals without moments, the electronic permittivity was typically 2% from the measured one, and at worst 35% too low."}, "notes": ["The structure's stability wasn't tested in HSE06.", "The values leave out spin–orbit coupling.", "The remaining notes are on the crystal's structure and ground state.", "Without spin–orbit coupling, the gap in r²SCAN+rVV10 of a compound of Pb, Bi or Po can be far wider than the real one, as it is in PbTe and Bi₂Te₃.", "With spin–orbit coupling a gap in r²SCAN+rVV10 is usually too narrow, so it needn't be nearer the real one than the gap without."], "caution": "Some of these results are doubtful; see the notes after them.", "structure": {"cell": {"a": 4.393, "b": 19.817, "c": 13.879}, "sites": [["Sr", "4a", 0, 0.1132, 0], ["Sr", "4a", 0, 0.1248, 0.356], ["Bi", "4a", 0, 0.2058, 0.6531], ["Al", "4a", 0, 0.4417, 0.2587], ["Te", "4a", 0, 0.0371, 0.6514], ["Te", "4a", 0, 0.2856, 0.9996], ["Te", "4a", 0, 0.3151, 0.3192], ["Te", "4a", 0, 0.3555, 0.6765], ["Te", "4a", 0, 0.4943, 0.9198]], "relaxed_in": "r²SCAN+rVV10", "starting_structure": "a calculated one from the Alexandria database"}, "values": {"electronic_permittivity": null, "refractive_index": null, "principal_refractive_indices": null, "birefringence": null, "reflectance_below_the_gap": null, "electronic_polarisability_Å3_per_formula_unit": null, "electronic_permittivity_tensor": null, "born_charges_e": null}, "ground_state": {"method": "r²SCAN+rVV10", "program": "dft", "energy_above_hull_meV_per_atom": 17, "magnetic_order": "none"}, "notes_on_the_results": {"notes": ["Those differ slightly, which adds to the error of any difference between the runs, and can by itself fail a check.", "The numbers that follow are only as calculated, and are too unsure to count as results. The response to a field didn't converge with the k-points of our usual mesh, and a run on a finer one gave no result.", "Electronic permittivity ε∞, with the ions held: 9.34 along a, 8.05 along b and 7.97 along c, with a mean of 8.45. Well below the gap and above the vibrations, the mean gives a refractive index of 2.907, and the birefringence is 0.232.", "Born charges in e, as means over directions, with their range over an element's sites: Sr +2.85 to +2.86, Bi +4.98, Al +2.32, Te −3.21 to −2.12."]}, "run_times": {"this_property": ["HSE06 single point (18 atoms, 10 k-points): 27 s on 16 vCPUs (AMD EPYC).", "HSE06 DFPT permittivity and Born charges with their ground state (18 atoms, 10 k-points): 12 min on 32 vCPUs (AMD EPYC).", "r²SCAN DFPT permittivity and Born charges with their ground state (18 atoms, 10 k-points): 2.2 min on 16 vCPUs (Intel Xeon).", "r²SCAN DFPT permittivity and Born charges with their ground state (18 atoms, 24 k-points, 162-point k-mesh for the density and further k-points of its own for the field's response): 1.9 min on 16 vCPUs (AMD EPYC).", "HSE06 DFPT permittivity and Born charges with their ground state, unfinished (18 atoms, 40 k-points): 10 h on 32 vCPUs (AMD EPYC).", "Together these used 328 vCPU-hours."]}}